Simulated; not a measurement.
{"formula": "LaRu2Al10", "space_group": "Cmcm", "property": "orbital make-up of the electronic states", "method": {"name": "r²SCAN, with Löwdin's projections of the states", "program": "our DFT code", "known_error": "In our tests on 61 crystals, our DFT code and VASP agreed within 0.05 eV on a centre and 1 point on a share nine times in ten, but another choice of orbitals often changes a share by 10 to 60% of itself, and typically moves a centre by 0.1 eV, or by 0.3 for an early metal's d and 0.7 for a metal's p."}, "notes": ["Our DFT code projects the states on free atoms' orbitals, made orthogonal by Löwdin's method, and our own script averages over energy, so counts and shares are approximate.", "A shell's centre is the mean energy of the middle 80% of its filled states, over all its element's atoms, and its marks are the means around their 10% and 90% points. Its count includes its share of the bonds, so a formally empty shell has one too.", "Energies are from the Fermi level, and states are counted down to −12 eV, or −17 for La 5d and Al 3p. A shell may have gaps between its marks, so its centre is a mean and needn't be a level. Weight in a distant band can pull a mark far out, and the centre too.", "Densities of states are of both spins, and are converged to about 5%, except beside narrow peaks and in dips. Those at the Fermi level are averaged over about 0.1 eV, so beside a steep edge they take in its tail.", "The rest of the states lies in shells that aren't named, such as most elements' outer s, or in no orbital, as between the atoms. Most metals' empty p shells aren't projected on, so their neighbours' counts and shares take in part of that weight.", "The d shell of La is wide enough to take in part of the neighbours' states, so its weight in the filled states and at the Fermi level can be too high.", "The f shell of La is empty in the free atom, so its count is mixed in from other states, and its weight in the filled states and at the Fermi level depends much on the projection."], "values": {"filled_shells": {"La 5d": {"electrons_per_atom": 2.5, "centre_eV": -2.68, "lower_mark_eV": -6.4, "upper_mark_eV": -0.6}, "La 4f": {"electrons_per_atom": 0.2, "centre_eV": -1.63, "lower_mark_eV": -4.5, "upper_mark_eV": -0.2}, "Ru 4d": {"electrons_per_atom": 7.7, "centre_eV": -2.63, "lower_mark_eV": -5.0, "upper_mark_eV": -1.0}, "Al 3p": {"electrons_per_atom": 2.1, "centre_eV": -3.92, "lower_mark_eV": -8.3, "upper_mark_eV": -0.9}}, "states_at_the_fermi_level_per_eV_per_atom": 0.23, "mean_states_per_eV_per_atom_in_ranges_from_the_fermi_level": {"−1.5 to 0 eV": 0.45, "−0.3 to 0 eV": 0.32, "0 to 0.3 eV": 0.21, "0 to 1.5 eV": 0.3}, "shares_at_the_fermi_level_percent": {"Al 3p": 49, "Ru 4d": 18, "La 5d": 11, "La 4f": 3, "the rest": 19}, "states_at_the_fermi_level_per_eV_per_atom_of_its_element": {"La 5d": 0.33, "La 4f": 0.077, "Ru 4d": 0.27, "Al 3p": 0.14}}, "structure": {"cell": {"a": 9.107, "b": 10.294, "c": 9.171}, "sites": [["La", "4c", 0, 0.1216, 0.25], ["Ru", "8d", 0.25, 0.25, 0], ["Al", "8e", 0.2295, 0, 0], ["Al", "8f", 0, 0.164, 0.6019], ["Al", "8f", 0, 0.3782, 0.0523], ["Al", "8g", 0.1481, 0.63, 0.25], ["Al", "8g", 0.2278, 0.3643, 0.25]], "relaxed_in": "r²SCAN", "starting_structure": "a calculated one from the Materials Project"}, "ground_state": {"method": "r²SCAN", "program": "our DFT code", "energy_above_hull_meV_per_atom": 0, "magnetic_order": "none"}, "notes_on_the_results": {"notes": ["Within 1.5 eV of the Fermi level the density of states, per eV and atom and averaged over about 0.1 eV, is highest (0.64) at −1.30 eV. Within 1.5 eV of the Fermi level it is lowest (0.18) at +0.45 eV."]}, "run_times": {"this_property": ["Our DFT code, r²SCAN single point with density of states (26 atoms, 100 k-points, 700-point k-mesh for the density of states): 48 s on 16 vCPUs (AMD EPYC)."]}}